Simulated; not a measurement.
{"series": "Wet etching by acetic acid, with 3 further water molecules: M(OH)₃–OM(OH)₃", "what_changes": "the element M", "about": "These values are gathered from the members' own records, and the series may have further members that aren't given here. A pair of members is compared in the methods that have both. The methods disagree on it if two put it in opposite orders, each by more than any stated margin, and it's otherwise too close to tell if one is within that margin. Signs are counted likewise. A percentage is null where the mean size is within the margin. Agreement between methods doesn't show that they're right.", "quantities": [{"quantity": "the free-energy barrier at 25 °C, in kJ/mol, as the largest rise from the separate reactants, their complex or an intermediate", "methods_and_checks": ["Each cluster is a free molecule, whose name gives the bond that breaks after a dash, or as atoms 1 and 2 of its SMILES, and one step's rate isn't a film's etch rate. The functionals' values are def2-TZVPD single points by PySCF 2.15.1, in SMD water unless another continuum is named, on B3LYP-D4's structures, which a learned potential proposed, and with B3LYP-D4's vibrations. Any CCSD(T) is Psi4 1.11's DLPNO, with MP2's correction to the basis limit and ωB97M-V's solvation. The separate reactants are the cluster alone, and the etchant with its waters, each at 1 mol/L but for water, which is pure. Every method's barrier is along the path whose top is the lowest found by ωB97M-V, though it may start from a minimum beside that path, and every method's highest free energy is on that same path, which needn't be the lowest by the other methods. These calculations missed their check against measurements. ωB97M-V's barriers are 13 kJ/mol (17%) off on average for molecules in water, and order 49 of 53 clearly different pairs rightly, but its differences are about as far off as the measured ones are large. Against films' etch rates it's 27 kJ/mol (30%) off for Si, Ge and their compounds, and 44 (54%) too low for metals' oxides. It orders only 24 of 35 clear pairs of films rightly, and wrongly makes nitride faster than silica in dilute HF, and Ge slower than Si in H₂O₂.", {"for": ["Sn(OH)₃–OSn(OH)₃", "Ti(OH)₃–OTi(OH)₃", "Zr(OH)₃–OZr(OH)₃", "Hf(OH)₃–OHf(OH)₃"], "about": "A metal starts with at most four neighbours here, fewer than it has in many solids, and so may react far more easily than its film. Its levels include its uptake of water, which is taken to be fast, so they aren't like for like with a nonmetal's. It can take up only the case's own few waters, which it shares with any second metal, so it may still have too few."}], "members": [{"member": "Si(OH)₃–OSi(OH)₃", "note": "Associative.", "ωB97M-V": 72.8, "PBE0-D3(BJ)": 73.2, "r²SCAN-D4": 68.8, "LC-ωPBE-D3(BJ)": 77.2, "ωB97M-V in C-PCM": 71.6}, {"member": "Ge(OH)₃–OGe(OH)₃", "note": "Associative.", "ωB97M-V": 48.4, "PBE0-D3(BJ)": 42.9, "r²SCAN-D4": 35.0, "LC-ωPBE-D3(BJ)": 50.4, "ωB97M-V in C-PCM": 59.1}, {"member": "Sn(OH)₃–OSn(OH)₃", "note": "Binding first.", "ωB97M-V": 47.9, "PBE0-D3(BJ)": 44.4, "r²SCAN-D4": 48.2, "LC-ωPBE-D3(BJ)": 45.6, "ωB97M-V in C-PCM": 56.1}, {"member": "Ti(OH)₃–OTi(OH)₃", "note": "Binding first. Its record lists a doubt.", "ωB97M-V": 47.3, "PBE0-D3(BJ)": 47.2, "r²SCAN-D4": 50.9, "LC-ωPBE-D3(BJ)": 40.8, "ωB97M-V in C-PCM": 67.3}, {"member": "Zr(OH)₃–OZr(OH)₃", "note": "Binding first.", "ωB97M-V": 49.9, "PBE0-D3(BJ)": 42.5, "r²SCAN-D4": 43.1, "LC-ωPBE-D3(BJ)": 48.4, "ωB97M-V in C-PCM": 59.4}, {"member": "Hf(OH)₃–OHf(OH)₃", "note": "Binding first.", "ωB97M-V": 54.8, "PBE0-D3(BJ)": 47.6, "r²SCAN-D4": 47.0, "LC-ωPBE-D3(BJ)": 54.3, "ωB97M-V in C-PCM": 68.3}], "agreement": {"margin": 4.0, "all methods": {"on_each_member's_sign": {"agree": 6, "disagree": 0}, "on_each_pair's_order": {"agree": 4, "disagree": 4, "too_close_to_tell": 7}}, "PBE0-D3(BJ) against ωB97M-V": {"on_each_member's_sign": {"agree": 6, "disagree": 0}, "on_each_pair's_order": {"agree": 7, "disagree": 0, "too_close_to_tell": 8}, "mean_difference": -3.88, "mean_absolute_difference_as_percent_of_the_mean_size": 7.5, "mean_absolute_difference_in_changes_between_members_as_percent_of_their_mean_size": 41.6}, "r²SCAN-D4 against ωB97M-V": {"on_each_member's_sign": {"agree": 6, "disagree": 0}, "on_each_pair's_order": {"agree": 6, "disagree": 0, "too_close_to_tell": 9}, "mean_difference": -4.68, "mean_absolute_difference_as_percent_of_the_mean_size": 11.2, "mean_absolute_difference_in_changes_between_members_as_percent_of_their_mean_size": 74.9}, "LC-ωPBE-D3(BJ) against ωB97M-V": {"on_each_member's_sign": {"agree": 6, "disagree": 0}, "on_each_pair's_order": {"agree": 8, "disagree": 0, "too_close_to_tell": 7}, "mean_difference": -0.733, "mean_absolute_difference_as_percent_of_the_mean_size": 5.4, "mean_absolute_difference_in_changes_between_members_as_percent_of_their_mean_size": 45.7}, "ωB97M-V in C-PCM against ωB97M-V": {"on_each_member's_sign": {"agree": 6, "disagree": 0}, "on_each_pair's_order": {"agree": 7, "disagree": 0, "too_close_to_tell": 8}, "mean_difference": 10.1, "mean_absolute_difference_as_percent_of_the_mean_size": 19.7, "mean_absolute_difference_in_changes_between_members_as_percent_of_their_mean_size": 82.2}}}, {"quantity": "the path's highest free energy above the separate reactants at 25 °C, in kJ/mol", "methods_and_checks": ["Each cluster is a free molecule, whose name gives the bond that breaks after a dash, or as atoms 1 and 2 of its SMILES, and one step's rate isn't a film's etch rate. The functionals' values are def2-TZVPD single points by PySCF 2.15.1, in SMD water unless another continuum is named, on B3LYP-D4's structures, which a learned potential proposed, and with B3LYP-D4's vibrations. Any CCSD(T) is Psi4 1.11's DLPNO, with MP2's correction to the basis limit and ωB97M-V's solvation. The separate reactants are the cluster alone, and the etchant with its waters, each at 1 mol/L but for water, which is pure. Every method's barrier is along the path whose top is the lowest found by ωB97M-V, though it may start from a minimum beside that path, and every method's highest free energy is on that same path, which needn't be the lowest by the other methods. These calculations missed their check against measurements. ωB97M-V's barriers are 13 kJ/mol (17%) off on average for molecules in water, and order 49 of 53 clearly different pairs rightly, but its differences are about as far off as the measured ones are large. Against films' etch rates it's 27 kJ/mol (30%) off for Si, Ge and their compounds, and 44 (54%) too low for metals' oxides. It orders only 24 of 35 clear pairs of films rightly, and wrongly makes nitride faster than silica in dilute HF, and Ge slower than Si in H₂O₂.", {"for": ["Sn(OH)₃–OSn(OH)₃", "Ti(OH)₃–OTi(OH)₃", "Zr(OH)₃–OZr(OH)₃", "Hf(OH)₃–OHf(OH)₃"], "about": "A metal starts with at most four neighbours here, fewer than it has in many solids, and so may react far more easily than its film. Its levels include its uptake of water, which is taken to be fast, so they aren't like for like with a nonmetal's. It can take up only the case's own few waters, which it shares with any second metal, so it may still have too few."}], "members": [{"member": "Si(OH)₃–OSi(OH)₃", "ωB97M-V": 72.8, "PBE0-D3(BJ)": 72.6, "r²SCAN-D4": 68.5, "LC-ωPBE-D3(BJ)": 77.2, "ωB97M-V in C-PCM": 71.6}, {"member": "Ge(OH)₃–OGe(OH)₃", "ωB97M-V": 48.4, "PBE0-D3(BJ)": 42.9, "r²SCAN-D4": 35.0, "LC-ωPBE-D3(BJ)": 50.4, "ωB97M-V in C-PCM": 59.1}, {"member": "Sn(OH)₃–OSn(OH)₃", "ωB97M-V": -62.8, "PBE0-D3(BJ)": -46.5, "r²SCAN-D4": -75.6, "LC-ωPBE-D3(BJ)": -59.0, "ωB97M-V in C-PCM": -68.1}, {"member": "Ti(OH)₃–OTi(OH)₃", "ωB97M-V": 19.3, "PBE0-D3(BJ)": 39.5, "r²SCAN-D4": 20.8, "LC-ωPBE-D3(BJ)": 23.3, "ωB97M-V in C-PCM": 28.6}, {"member": "Zr(OH)₃–OZr(OH)₃", "ωB97M-V": -58.6, "PBE0-D3(BJ)": -36.0, "r²SCAN-D4": -53.9, "LC-ωPBE-D3(BJ)": -57.3, "ωB97M-V in C-PCM": -84.1}, {"member": "Hf(OH)₃–OHf(OH)₃", "ωB97M-V": -84.2, "PBE0-D3(BJ)": -63.5, "r²SCAN-D4": -81.1, "LC-ωPBE-D3(BJ)": -83.5, "ωB97M-V in C-PCM": -104.9}], "agreement": {"margin": 4.0, "all methods": {"on_each_member's_sign": {"agree": 6, "disagree": 0}, "on_each_pair's_order": {"agree": 13, "disagree": 1, "too_close_to_tell": 1}}, "PBE0-D3(BJ) against ωB97M-V": {"on_each_member's_sign": {"agree": 6, "disagree": 0}, "on_each_pair's_order": {"agree": 14, "disagree": 0, "too_close_to_tell": 1}, "mean_difference": 12.3, "mean_absolute_difference_as_percent_of_the_mean_size": 24.7, "mean_absolute_difference_in_changes_between_members_as_percent_of_their_mean_size": 17.3}, "r²SCAN-D4 against ωB97M-V": {"on_each_member's_sign": {"agree": 6, "disagree": 0}, "on_each_pair's_order": {"agree": 15, "disagree": 0}, "mean_difference": -3.53, "mean_absolute_difference_as_percent_of_the_mean_size": 11.5, "mean_absolute_difference_in_changes_between_members_as_percent_of_their_mean_size": 12.0}, "LC-ωPBE-D3(BJ) against ωB97M-V": {"on_each_member's_sign": {"agree": 6, "disagree": 0}, "on_each_pair's_order": {"agree": 14, "disagree": 0, "too_close_to_tell": 1}, "mean_difference": 2.7, "mean_absolute_difference_as_percent_of_the_mean_size": 4.7, "mean_absolute_difference_in_changes_between_members_as_percent_of_their_mean_size": 2.4}, "ωB97M-V in C-PCM against ωB97M-V": {"on_each_member's_sign": {"agree": 6, "disagree": 0}, "on_each_pair's_order": {"agree": 14, "disagree": 1}, "mean_difference": -5.45, "mean_absolute_difference_as_percent_of_the_mean_size": 21.0, "mean_absolute_difference_in_changes_between_members_as_percent_of_their_mean_size": 23.0}}}, {"quantity": "the free energy of the whole reaction with the neutral reagent, between separate molecules with no explicit water at 25 °C, in kJ/mol", "methods_and_checks": ["Each cluster is a free molecule, whose name gives the bond that breaks after a dash, or as atoms 1 and 2 of its SMILES, and one step's rate isn't a film's etch rate. The functionals' values are def2-TZVPD single points by PySCF 2.15.1, in SMD water unless another continuum is named, on B3LYP-D4's structures, which a learned potential proposed, and with B3LYP-D4's vibrations. Any CCSD(T) is Psi4 1.11's DLPNO, with MP2's correction to the basis limit and ωB97M-V's solvation. The separate reactants are the cluster alone, and the etchant with its waters, each at 1 mol/L but for water, which is pure.", "Against eight measured equilibria, ωB97M-V's net reactions are 28 kJ/mol (109%) too favourable for the four in which HF replaces a borate's OH, and 6 (47%) off on average for the rest."], "members": [{"member": "Si(OH)₃–OSi(OH)₃", "ωB97M-V": 23.3, "PBE0-D3(BJ)": 25.1, "r²SCAN-D4": 23.9, "LC-ωPBE-D3(BJ)": 25.9, "CCSD(T)": 24.3, "ωB97M-V in C-PCM": 24.3}, {"member": "Ge(OH)₃–OGe(OH)₃", "ωB97M-V": 4.3, "PBE0-D3(BJ)": 6.3, "r²SCAN-D4": 4.2, "LC-ωPBE-D3(BJ)": 6.2, "CCSD(T)": 6.4, "ωB97M-V in C-PCM": 6.2}, {"member": "Sn(OH)₃–OSn(OH)₃", "ωB97M-V": 12.2, "PBE0-D3(BJ)": 12.0, "r²SCAN-D4": 12.4, "LC-ωPBE-D3(BJ)": 11.7, "CCSD(T)": 16.2, "ωB97M-V in C-PCM": 21.0}, {"member": "Ti(OH)₃–OTi(OH)₃", "ωB97M-V": 20.6, "PBE0-D3(BJ)": 23.7, "r²SCAN-D4": 23.4, "LC-ωPBE-D3(BJ)": 21.2, "CCSD(T)": 32.7, "ωB97M-V in C-PCM": 21.5}, {"member": "Zr(OH)₃–OZr(OH)₃", "ωB97M-V": 8.8, "PBE0-D3(BJ)": 10.5, "r²SCAN-D4": 12.6, "LC-ωPBE-D3(BJ)": 6.9, "CCSD(T)": 16.2, "ωB97M-V in C-PCM": 13.1}, {"member": "Hf(OH)₃–OHf(OH)₃", "ωB97M-V": 5.4, "PBE0-D3(BJ)": 6.8, "r²SCAN-D4": 8.1, "LC-ωPBE-D3(BJ)": 3.9, "CCSD(T)": 13.1, "ωB97M-V in C-PCM": 8.2}], "agreement": {"margin": 4.0, "all methods": {"on_each_member's_sign": {"agree": 5, "disagree": 0, "too_close_to_tell": 1}, "on_each_pair's_order": {"agree": 7, "disagree": 1, "too_close_to_tell": 7}}, "PBE0-D3(BJ) against ωB97M-V": {"on_each_member's_sign": {"agree": 6, "disagree": 0}, "on_each_pair's_order": {"agree": 11, "disagree": 0, "too_close_to_tell": 4}, "mean_difference": 1.63, "mean_absolute_difference_as_percent_of_the_mean_size": 13.7, "mean_absolute_difference_in_changes_between_members_as_percent_of_their_mean_size": 12.8}, "r²SCAN-D4 against ωB97M-V": {"on_each_member's_sign": {"agree": 6, "disagree": 0}, "on_each_pair's_order": {"agree": 11, "disagree": 0, "too_close_to_tell": 4}, "mean_difference": 1.67, "mean_absolute_difference_as_percent_of_the_mean_size": 13.7, "mean_absolute_difference_in_changes_between_members_as_percent_of_their_mean_size": 20.4}, "LC-ωPBE-D3(BJ) against ωB97M-V": {"on_each_member's_sign": {"agree": 5, "disagree": 0, "too_close_to_tell": 1}, "on_each_pair's_order": {"agree": 10, "disagree": 0, "too_close_to_tell": 5}, "mean_difference": 0.2, "mean_absolute_difference_as_percent_of_the_mean_size": 12.1, "mean_absolute_difference_in_changes_between_members_as_percent_of_their_mean_size": 23.5}, "CCSD(T) against ωB97M-V": {"on_each_member's_sign": {"agree": 6, "disagree": 0}, "on_each_pair's_order": {"agree": 10, "disagree": 0, "too_close_to_tell": 5}, "mean_difference": 5.72, "mean_absolute_difference_as_percent_of_the_mean_size": 46.0, "mean_absolute_difference_in_changes_between_members_as_percent_of_their_mean_size": 52.6}, "ωB97M-V in C-PCM against ωB97M-V": {"on_each_member's_sign": {"agree": 6, "disagree": 0}, "on_each_pair's_order": {"agree": 9, "disagree": 0, "too_close_to_tell": 6}, "mean_difference": 3.28, "mean_absolute_difference_as_percent_of_the_mean_size": 26.4, "mean_absolute_difference_in_changes_between_members_as_percent_of_their_mean_size": 34.9}}}]}